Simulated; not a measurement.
{"formula": "La6RuGa3", "space_group": "P2_1/c", "property": "Mössbauer parameters", "of": {"nucleus": "99Ru"}, "method": {"name": "r²SCAN", "program": "dft", "known_error": "In our tests its isomer shifts missed 11 measured ones by 0.06 mm/s on average, of a range of 1.9."}, "notes": ["The parameters are for atoms at rest. Velocities are for the γ ray of 89.4 keV. The coupling is eQVzz, for the excited level's tabulated quadrupole moment Q of +231 mb (Stone, IAEA, INDC(NDS)-0833, 2021).", "The isomer shift is against Ru metal, from the density at the nucleus by a straight line that is fitted to the measured shifts of 11 sites. Four of those are complex ions, which we calculated in salts of our own choice. We haven't compared this nucleus's calculated couplings with measured ones."], "structure": {"cell": {"a": 5.539, "b": 9.056, "c": 12.635, "beta": 115.11}, "sites": [["La", "4e", 0.0312, 0.185, 0.5505], ["La", "4e", 0.2677, 0.5082, 0.7425], ["La", "4e", 0.395, 0.1521, 0.933], ["Ru", "2a", 0, 0, 0], ["Ga", "2d", 0.5, 0, 0.5], ["Ga", "4e", 0.2224, 0.6509, 0.2445]], "relaxed_in": "r²SCAN", "starting_structure": "a calculated one from the Alexandria database"}, "values": {"sites": {"Ru": {"isomer_shift_mm_per_s": 0.25, "quadrupole_coupling_mm_per_s": -0.86, "Vzz_1e21_V_per_m2": -11.0, "asymmetry": 0.1, "Vzz_axis": "at 78° to its shortest bond (to La)"}}}, "ground_state": {"method": "r²SCAN", "program": "dft", "energy_above_hull_meV_per_atom": 101, "magnetic_order": "none"}, "notes_on_the_results": {"notes": ["By Löwdin's projections, Ru's d orbitals hold 7.50 electrons, and dxy + dx²−y² − (dxz + dyz)/2 − dz² is −0.03, with z along the axis of Vzz. These counts move charge from anions to cations, so they compare only between sites with like neighbours, and to about 0.03 electron. A positive imbalance makes Vzz more positive, but uneven p orbitals, which aren't counted, often outweigh it."]}, "run_times": {"this_property": ["r²SCAN single point with electric field gradients, 2 runs (20 atoms): 59 s (320 k-points) and 84 s (168 k-points) on 16 vCPUs (Intel Xeon).", "r²SCAN single point (20 atoms, 168 k-points): 85 s on 16 vCPUs (Intel Xeon).", "Together these used 61 vCPU-minutes."]}}